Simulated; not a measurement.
{"series": "Ti(N(CH3)2)* + H* → Ti* + HN(CH3)2*, on the clean faces of conductors", "what_changes": "the face", "about": "These values are gathered from the members' own records, and the series may have further members that aren't given here. A pair of members is compared in the methods that have both. The methods disagree on it if two put it in opposite orders, each by more than any stated margin, and it's otherwise too close to tell if one is within that margin. Signs are counted likewise. A percentage is null where the mean size is within the margin. Agreement between methods doesn't show that they're right.", "quantities": [{"quantity": "the reaction's energy, in eV", "methods_and_checks": ["Plane-wave PAW DFT. rev-vdW-DF2 made the structures and vibrations, from starts that learned potentials proposed, and r²SCAN+rVV10, optB88-vdW and RPBE are single points on those structures. optB88-vdW is close kin to rev-vdW-DF2, so their agreement shows little, and RPBE has no dispersion, so it binds large fragments too weakly. A star marks what is adsorbed. Each fragment is alone in its cell on a clean face, where a film that grows is crowded and rough. Energies are electronic, with no zero-point energy unless they say so. Against 9 binding energies of H, O and small molecules on Ru, Rh and Ir, derived from measurements, the mean absolute error was 0.33 eV (29% of the mean size) in rev-vdW-DF2, 0.49 (43%) in r²SCAN+rVV10, 0.33 (29%) in optB88-vdW and 0.29 (25%) in RPBE. In rev-vdW-DF2, all of them were too strong. RPBE's error is mostly that of NH₃ and two alkanes, which it binds too weakly or not at all. In rev-vdW-DF2, 7 differences between them of over 0.2 eV (0.61 on average) were 25% off, and 100% had the right sign. So rev-vdW-DF2 missed our pass mark (0.2 eV and 25%, with differences under 50% off and 85% right in sign). Trends between faces are barely tested. No measured case had a halogen, a precursor or a large ligand, or was on Mo or a compound. In all 26 whole reactions that were checked against tabulated enthalpies (of metal halides, carbonyls and RuO₄), all four methods put the way from the gaseous precursor to the film too far uphill, by a mean 1.6 to 1.9 eV a molecule (47% to 57% of the mean size). Their spread doesn't show this error, and how it's shared among the steps is unknown."], "members": [{"member": "Al₃Ti(110)", "note": "Ti(N(CH3)2)* had the program's warning on its electronic state: unconfirmed state.", "rev-vdW-DF2": 0.57, "r²SCAN+rVV10": 0.58, "optB88-vdW": 0.58, "RPBE": 0.29}, {"member": "C49-TiSi₂(021)", "rev-vdW-DF2": 0.75, "r²SCAN+rVV10": 0.77, "optB88-vdW": 0.81, "RPBE": 0.79}, {"member": "C54-TiSi₂(111)", "rev-vdW-DF2": 0.68, "r²SCAN+rVV10": 0.62, "optB88-vdW": 0.71, "RPBE": 0.65}, {"member": "C54-TiSi₂(131)", "rev-vdW-DF2": 0.41, "r²SCAN+rVV10": 0.37, "optB88-vdW": 0.41, "RPBE": 0.2}, {"member": "TiN(100)", "rev-vdW-DF2": 0.52, "r²SCAN+rVV10": 1.0, "optB88-vdW": 0.63, "RPBE": 0.56}, {"member": "TiSi(210)", "rev-vdW-DF2": 0.57, "r²SCAN+rVV10": 0.51, "optB88-vdW": 0.57, "RPBE": 0.36}, {"member": "Ti₅Si₃(0001)", "note": "Ti(N(CH3)2)* has no spin in r²SCAN+rVV10, which would make the slab a stronger magnet. Its energy includes rev-vdW-DF2's change with spin less the clean slab's, of -0.03 eV. Ti(N(CH3)2)* had the program's warning on its electronic state: unconfirmed state. H* has no spin in r²SCAN+rVV10, which would make the slab a stronger magnet. Its energy includes rev-vdW-DF2's change with spin less the clean slab's, of -0.03 eV. H* had the program's warning on its electronic state: changed order, unconfirmed state. Ti* has no spin in r²SCAN+rVV10, which would make the slab a stronger magnet. Its energy includes rev-vdW-DF2's change with spin less the clean slab's, of -0.09 eV. HN(CH3)2* has no spin in r²SCAN+rVV10, which would make the slab a stronger magnet. Its energy includes rev-vdW-DF2's change with spin less the clean slab's, of -0.02 eV. HN(CH3)2* had the program's warning on its electronic state: unconfirmed state.", "rev-vdW-DF2": 1.57, "r²SCAN+rVV10": 1.66, "optB88-vdW": 1.52, "RPBE": 1.18}, {"member": "γ-TiAl(110)", "note": "Ti(N(CH3)2)* has a moment, but r²SCAN+rVV10 would make the whole slab a magnet. So that method ran without spin, and its energy includes rev-vdW-DF2's change with spin, of -0.01 eV. Ti* has a moment, but r²SCAN+rVV10 would make the whole slab a magnet. So that method ran without spin, and its energy includes rev-vdW-DF2's change with spin, of -0.03 eV.", "rev-vdW-DF2": 0.98, "r²SCAN+rVV10": 1.05, "optB88-vdW": 0.98, "RPBE": 0.7}], "agreement": {"margin": 0.05, "all methods but RPBE": {"on_each_member's_sign": {"agree": 8, "disagree": 0}, "on_each_pair's_order": {"agree": 21, "disagree": 2, "too_close_to_tell": 5}}, "all methods": {"on_each_member's_sign": {"agree": 8, "disagree": 0}, "on_each_pair's_order": {"agree": 19, "disagree": 4, "too_close_to_tell": 5}}, "r²SCAN+rVV10 against rev-vdW-DF2": {"on_each_member's_sign": {"agree": 8, "disagree": 0}, "on_each_pair's_order": {"agree": 21, "disagree": 2, "too_close_to_tell": 5}, "mean_difference": 0.0638, "mean_absolute_difference_as_percent_of_the_mean_size": 13.7, "mean_absolute_difference_in_changes_between_members_as_percent_of_their_mean_size": 44.0}, "optB88-vdW against rev-vdW-DF2": {"on_each_member's_sign": {"agree": 8, "disagree": 0}, "on_each_pair's_order": {"agree": 25, "disagree": 0, "too_close_to_tell": 3}, "mean_difference": 0.02, "mean_absolute_difference_as_percent_of_the_mean_size": 4.3, "mean_absolute_difference_in_changes_between_members_as_percent_of_their_mean_size": 13.7}, "RPBE against rev-vdW-DF2": {"on_each_member's_sign": {"agree": 8, "disagree": 0}, "on_each_pair's_order": {"agree": 23, "disagree": 1, "too_close_to_tell": 4}, "mean_difference": -0.165, "mean_absolute_difference_as_percent_of_the_mean_size": 24.5, "mean_absolute_difference_in_changes_between_members_as_percent_of_their_mean_size": 48.4}}}, {"quantity": "the barrier, as the rise from the reactants to the highest of them, the top and the products, in eV", "methods_and_checks": ["Plane-wave PAW DFT. rev-vdW-DF2 made the structures and vibrations, from starts that learned potentials proposed, and r²SCAN+rVV10, optB88-vdW and RPBE are single points on those structures. optB88-vdW is close kin to rev-vdW-DF2, so their agreement shows little, and RPBE has no dispersion, so it binds large fragments too weakly. A star marks what is adsorbed. Each fragment is alone in its cell on a clean face, where a film that grows is crowded and rough. Energies are electronic, with no zero-point energy unless they say so. Against 15 barriers of small molecules on Ru, Rh, Ir and NiAl, derived from measurements (three are those of functionals that match molecular beams, one of them RPBE), the mean absolute error was 0.41 eV (46% of the mean size) in rev-vdW-DF2, 0.50 (55%) in r²SCAN+rVV10, 0.35 (39%) in optB88-vdW and 0.16 (18%) in RPBE. On average rev-vdW-DF2 put the 7 from the gas 0.56 eV (77%) too low, the 5 splittings on the surface 0.29 eV (31%) too low and the 3 recombinations 0.28 eV (22%) too high. In rev-vdW-DF2, 29 differences between them of over 0.2 eV (0.87 on average) were 58% off, and 86% had the right sign. So rev-vdW-DF2 missed our pass mark (0.2 eV and 25%, with differences under 50% off and 85% right in sign). RPBE met it. Trends between faces are barely tested. No measured case had a halogen, a precursor or a large ligand, or was on Mo or a silicide. In all 26 whole reactions that were checked against tabulated enthalpies (of metal halides, carbonyls and RuO₄), all four methods put the way from the gaseous precursor to the film too far uphill, by a mean 1.6 to 1.9 eV a molecule (47% to 57% of the mean size). Their spread doesn't show this error, and how it's shared among the steps is unknown."], "members": [{"member": "Al₃Ti(110)", "note": "Ti(N(CH3)2)* had the program's warning on its electronic state: unconfirmed state. The top has a moment in r²SCAN+rVV10 that differs from rev-vdW-DF2's by over 2 μB, so that energy may include the slab's own magnetism. The minimum just before the top, with the reactants side by side, lies 0.28 eV below them apart, so the barrier from there is that much higher.", "rev-vdW-DF2": 1.44, "r²SCAN+rVV10": 1.54, "optB88-vdW": 1.49, "RPBE": 1.4}, {"member": "C49-TiSi₂(021)", "r²SCAN+rVV10": 2.14, "optB88-vdW": 2.06, "RPBE": 2.28}, {"member": "C54-TiSi₂(111)", "note": "On the lowest proposed path DFT couldn't converge this step's saddle, so the barrier is only an estimate, which may be too high or too low. ", "rev-vdW-DF2": 1.23, "r²SCAN+rVV10": 1.22, "optB88-vdW": 1.22, "RPBE": 0.97}, {"member": "C54-TiSi₂(131)", "rev-vdW-DF2": 1.32, "r²SCAN+rVV10": 1.29, "optB88-vdW": 1.35, "RPBE": 1.28}, {"member": "TiN(100)", "rev-vdW-DF2": 1.28, "r²SCAN+rVV10": 1.59, "optB88-vdW": 1.36, "RPBE": 0.91}, {"member": "TiSi(210)", "r²SCAN+rVV10": 1.69, "optB88-vdW": 1.47, "RPBE": 1.47}, {"member": "Ti₅Si₃(0001)", "note": "Ti(N(CH3)2)* has no spin in r²SCAN+rVV10, which would make the slab a stronger magnet. Its energy includes rev-vdW-DF2's change with spin less the clean slab's, of -0.03 eV. Ti(N(CH3)2)* had the program's warning on its electronic state: unconfirmed state. H* has no spin in r²SCAN+rVV10, which would make the slab a stronger magnet. Its energy includes rev-vdW-DF2's change with spin less the clean slab's, of -0.03 eV. H* had the program's warning on its electronic state: changed order, unconfirmed state. Ti* has no spin in r²SCAN+rVV10, which would make the slab a stronger magnet. Its energy includes rev-vdW-DF2's change with spin less the clean slab's, of -0.09 eV. HN(CH3)2* has no spin in r²SCAN+rVV10, which would make the slab a stronger magnet. Its energy includes rev-vdW-DF2's change with spin less the clean slab's, of -0.02 eV. HN(CH3)2* had the program's warning on its electronic state: unconfirmed state. The top has no spin in r²SCAN+rVV10, which would make the slab a stronger magnet. Its energy includes rev-vdW-DF2's change with spin less the clean slab's, of -0.04 eV. The top had the program's warning on its electronic state: unconfirmed state. ", "rev-vdW-DF2": 1.98, "r²SCAN+rVV10": 2.08, "optB88-vdW": 2.01, "RPBE": 1.87}, {"member": "γ-TiAl(110)", "note": "Ti(N(CH3)2)* has a moment, but r²SCAN+rVV10 would make the whole slab a magnet. So that method ran without spin, and its energy includes rev-vdW-DF2's change with spin, of -0.01 eV. Ti* has a moment, but r²SCAN+rVV10 would make the whole slab a magnet. So that method ran without spin, and its energy includes rev-vdW-DF2's change with spin, of -0.03 eV. The top has a moment, but r²SCAN+rVV10 would make the whole slab a magnet. So that method ran without spin, and its energy includes rev-vdW-DF2's change with spin, of -0.03 eV. ", "rev-vdW-DF2": 1.4, "r²SCAN+rVV10": 1.48, "optB88-vdW": 1.41, "RPBE": 1.15}]}]}